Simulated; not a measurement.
{"fragment": "Rh(cyclo[CH2CH2CHCHCH2CHCHCH])(EtCp)", "formula": "RhC15H20", "abbreviations": {"EtCp": "ethylcyclopentadienyl, C7H9"}, "face": "Rh(111)", "about": "Part of a network of reactions for the thermal atomic layer deposition of Rh on itself. The slab was cut from the crystal at rev-vdW-DF2's lattice (a = 3.811 Å), and is 6.6 Å thick, with its lowest 50% of atoms held. In rev-vdW-DF2's tests of this slab with Cl, CO and an adatom, a finer k-mesh than the energies' moved an energy of adsorption by up to 0.01 eV (0.6%), a wider cell (where the site was the same) by 0.04 eV (2.1%), and more held layers by 0.06 eV (3.0%), where the percentages are of those energies' mean size. The clean slab has no moment in rev-vdW-DF2, but r²SCAN+rVV10 has a magnetic state that is 3 meV an atom lower, which isn't used.", "method": "Plane-wave PAW DFT. rev-vdW-DF2 made the structures and vibrations, from starts that learned potentials proposed, and r²SCAN+rVV10, optB88-vdW and RPBE are single points on those structures. optB88-vdW is close kin to rev-vdW-DF2, so their agreement shows little, and RPBE has no dispersion, so it binds large fragments too weakly. A star marks what is adsorbed. Each fragment is alone in its cell on a clean face, where a film that grows is crowded and rough. Energies are electronic, with no zero-point energy unless they say so. The slab is Rh100, with its lowest 50 atoms held, in a cell of 1.57 nm² by 25 Å, with a dipole correction. Its k-mesh is 2×2 shifted for structures and 3×3 for energies, which are extrapolated from a Gaussian smearing of 0.2 eV. Each energy had a search for lower electronic states. rev-vdW-DF2's also tested for a magnet, and the other methods have spin only where it found one. Free molecules and solids were relaxed in rev-vdW-DF2 too, in cells and meshes of their own, and each method has one cutoff for them and the slab. Atoms count as bonded within 1.22 times the sum of their covalent radii plus 0.1 Å, and hollows of different stacking aren't told apart. Wavenumbers are with the slab held still, so by the reduced mass the stretch of a bond to one of its atoms is too low, by up to about half where that atom is much the lighter.", "search": "The learned potential PET-MAD relaxed 112 starts, which were made by docking it at random sites. It then tried 96 changes to the lowest. Another learned potential relaxed 144 more starts. DFT relaxed 4 of the proposed structures.", "known_errors": ["Against 9 binding energies of H, O and small molecules on Ru, Rh and Ir, derived from measurements, the mean absolute error was 0.33 eV (29% of the mean size) in rev-vdW-DF2, 0.49 (43%) in r²SCAN+rVV10, 0.33 (29%) in optB88-vdW and 0.29 (25%) in RPBE. In rev-vdW-DF2, all of them were too strong. RPBE's error is mostly that of NH₃ and two alkanes, which it binds too weakly or not at all. In rev-vdW-DF2, 7 differences between them of over 0.2 eV (0.61 on average) were 25% off, and 100% had the right sign. So rev-vdW-DF2 missed our pass mark (0.2 eV and 25%, with differences under 50% off and 85% right in sign). Trends between faces are barely tested. No measured case had a halogen, a precursor or a large ligand, or was on Mo or a compound.", "In all 26 whole reactions that were checked against tabulated enthalpies (of metal halides, carbonyls and RuO₄), all four methods put the way from the gaseous precursor to the film too far uphill, by a mean 1.6 to 1.9 eV a molecule (47% to 57% of the mean size). Their spread doesn't show this error, and how it's shared among the steps is unknown.", "A random 75 early fragments were searched again, about three times as hard and from another seed. In rev-vdW-DF2 that found a state over 0.1 eV lower (3% of a mean formation energy) in 6 of them, by at most 0.8 eV. The larger ones among them had had about 50 to 65 starts on PET-MAD, where later ones have 112."], "first_starts_that_became_something_else_on_PET-MAD": {"Rh(cyclo[CH2CH2CHCHCH2CHCHCH])(cyclo[C(CH2CH3)CCHCHCH])* + H*": 4, "Rh(cyclo[CH2CH2CHCHCHCHCHCH])(EtCp)* + H*": 3, "Rh(cyclo[CCHCH2CH2CHCHCH2CH])(EtCp)* + H*": 3, "Rh(cyclo[CH2CH2CHCHCH2CHCHCH])* + (EtCp)*": 1, "others": 5}, "formation_energy_eV": {"reaction": "Rh(solid) + 15 CH4(g) → Rh(cyclo[CH2CH2CHCHCH2CHCHCH])(EtCp)* + 20 H2(g)", "rev-vdW-DF2": 12.19, "r²SCAN+rVV10": 13.41, "optB88-vdW": 12.23, "RPBE": 17.85, "range": "5.66 eV, 41% of their mean size (1.22 eV without RPBE)", "signs": "agree"}, "in_rev-vdW-DF2": {"bonded": "Rh to 3 Rh; C to 1 Rh (×7)", "bonds_to_the_slab_Å": {"Rh1–Rh(s)": [2.51, 2.63, 2.93], "C9–Rh(s)": [2.21], "C10–Rh(s)": [2.24], "C12–Rh(s)": [2.08], "C14–Rh(s)": [2.19], "C16–Rh(s)": [2.18], "C18–Rh(s)": [2.19], "C20–Rh(s)": [2.19]}, "own_bonds_Å": {"C2–C6": 1.52, "C6–C9": 1.51, "C9–C10": 1.47, "C10–C12": 1.49, "Rh1–C14": 2.54, "C12–C14": 1.5, "Rh1–H15": 1.94, "C14–H15": 1.15, "C9–C16": 1.44, "C14–C16": 1.48, "C18–C20": 1.42, "C20–C22": 1.51, "Rh1–C25": 2.12, "C22–C25": 1.51, "Rh1–C27": 2.15, "C25–C27": 1.42, "C27–C29": 1.52, "C29–C32": 1.53, "Rh1–C35": 2.07, "C18–C35": 1.5, "C32–C35": 1.54}, "bader_charge_e": -0.13, "bader_charges_e": {"Rh1": 0.29, "C2": 0.02, "C6": 0.05, "C9": -0.06, "C10": -0.1, "C12": -0.09, "C14": -0.12, "C16": -0.09, "C18": -0.09, "C20": -0.08, "C22": 0.04, "C25": -0.08, "C27": -0.1, "C29": 0.05, "C32": 0.05, "C35": -0.06}, "work_function_eV": {"clean": 5.42, "with_it": 4.08}, "d_band_centre_of_the_bonded_atoms_when_clean_eV": -1.77, "largest_move_of_a_slab_atom_Å": 0.29, "wavenumbers_cm-1": "54 72 80 87 100 114 130 136 144 146 169 203 238 239 242 274 305 314 351 354 365 388 402 432 451 493 517 545 578 589 593 626 712 731 732 745 756 772 801 817 824 836 837 850 852 876 907 918 918 936 963 967 980 991 1012 1027 1033 1039 1071 1105 1110 1139 1147 1158 1168 1182 1189 1205 1208 1252 1255 1267 1287 1288 1303 1313 1326 1337 1356 1374 1383 1399 1418 1418 1424 1432 1437 1442 2437 2652 2679 2803 2838 2846 2893 2895 2904 2919 2947 2968 2973 2983 2984 2990 3012 3027 3028 3075", "poses_and_their_eV_above_it_on_the_structures_mesh": [["Rh to 3 Rh; C to 1 Rh (×7)", 0.0], ["Rh to 3 Rh; C to 1 Rh (×7)", 0.02], ["Rh to 4 Rh; C to 1 Rh (×6)", 0.31], ["Rh to 4 Rh; C to 1 Rh (×7)", 0.38]], "structure_Å": "Rh1 0.00 0.00 2.19; C2 4.79 -4.33 3.28; H3 4.56 -3.60 4.07; H4 5.55 -5.03 3.66; H5 5.24 -3.79 2.43; C6 3.54 -5.08 2.85; H7 3.09 -5.61 3.72; H8 3.83 -5.92 2.16; C9 2.45 -4.24 2.23; C10 1.07 -4.74 2.08; H11 0.75 -5.63 2.63; C12 0.19 -3.54 2.04; H13 -0.77 -3.57 2.58; C14 1.04 -2.31 2.11; H15 0.78 -1.60 2.96; C16 2.43 -2.81 2.18; H17 3.25 -2.18 2.53; C18 -2.96 0.36 2.34; H19 -3.97 -0.07 2.41; C20 -2.89 1.78 2.38; H21 -3.85 2.31 2.50; C22 -1.71 2.58 2.87; H23 -1.57 3.47 2.20; H24 -2.01 3.04 3.83; C25 -0.37 1.91 3.04; H26 0.47 2.53 2.71; C27 -0.09 0.99 4.09; H28 0.92 0.98 4.51; C29 -1.20 0.44 4.97; H30 -1.97 1.22 5.13; H31 -0.81 0.19 5.97; C32 -1.83 -0.79 4.31; H33 -1.20 -1.67 4.51; H34 -2.83 -1.01 4.71; C35 -1.89 -0.59 2.78; H36 -2.09 -1.58 2.32; Rh(s) -1.53 -1.20 -0.01; Rh(s) 1.15 -1.26 0.19; Rh(s) -0.17 1.17 -0.03; Rh(s) 2.63 -3.55 0.14; Rh(s) 1.15 -5.84 0.14; Rh(s) -0.23 -3.56 0.01; Rh(s) -2.89 1.14 0.29"}, "notes_on_the_results": {"doubts": ["It has a ring that lies on the slab, and holds its Rh by only one carbon, so it's well on the way to splitting."]}, "run_times": ["a search for a fragment's poses with the learned potential PET-MAD (136 atoms): 1,606 s on 16 vCPUs (AMD EPYC).", "relaxations with a learned potential, and not DFT (136 atoms): 42 s on one shared H100.", "rev-vdW-DF2 relaxation of a slab, 5 runs (100 to 136 atoms): 59 to 2,184 s each on 16 vCPUs (AMD EPYC, Intel Xeon).", "rev-vdW-DF2 single point on a slab, with a search for lower electronic states, 3 runs (100 to 136 atoms): 37 to 1,068 s each on 16 vCPUs (AMD EPYC).", "r²SCAN+rVV10 single point on a slab, with a search for lower electronic states, 2 runs (100 to 136 atoms): 352 to 647 s each on 16 vCPUs (AMD EPYC, Intel Xeon).", "optB88-vdW single point on a slab, with a search for lower electronic states, 2 runs (100 to 136 atoms): 75 to 116 s each on 16 vCPUs (AMD EPYC).", "RPBE single point on a slab, with a search for lower electronic states, 2 runs (100 to 136 atoms): 57 to 112 s each on 16 vCPUs (AMD EPYC).", "rev-vdW-DF2 force constants of an adsorbate by finite differences in the DFT code, 6 runs (136 atoms): 1,246 to 1,866 s each on 16 vCPUs (AMD EPYC, Intel Xeon)."]}